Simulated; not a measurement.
{"formula": "Ba2AgBi3", "space_group": "Pmm2", "property": "plasma frequency and Fermi velocity", "method": {"name": "r²SCAN+rVV10", "program": "The DFT code and BoltzTraP2 26.3.1", "known_error": "In our tests on 28 metals, its plasma frequencies missed the measured ones by 13% in the median and were mostly too high, most of all in the magnets Fe and FeSn, at 1.7 and 2.6 times the measured."}, "notes": ["BoltzTraP2 interpolated the bands from 420 irreducible k-points. The sums over the Fermi surface are at 300 K, without spin–orbit coupling. The plasma frequency is Drude's, unscreened. All electrons are taken to have one mean free path λ, which isn't calculated. Correlations that make electrons heavier are left out."], "values": {"plasma_frequency_eV": 2.49, "rms_fermi_velocity_1e5_m_per_s": 5.07, "resistivity_times_mean_free_path_1e-16_ohm_m2": 42.0, "lowest_plasma_frequency_eV": 2.12, "highest_plasma_frequency_eV": 2.91, "resistivity_times_mean_free_path_along_best_axis_1e-16_ohm_m2": 30.8, "resistivity_times_mean_free_path_along_worst_axis_1e-16_ohm_m2": 59.4}, "structure": {"cell": {"a": 4.838, "b": 5.027, "c": 9.024}, "sites": [["Ba", "1a", 0, 0, 0], ["Ba", "1b", 0, 0.5, 0.4907], ["Ag", "1c", 0.5, 0, 0.6733], ["Bi", "1c", 0.5, 0, 0.3621], ["Bi", "1d", 0.5, 0.5, 0.1563], ["Bi", "1d", 0.5, 0.5, 0.8053]], "relaxed_in": "r²SCAN+rVV10", "starting_structure": "a calculated one from the Alexandria database"}, "ground_state": {"method": "r²SCAN+rVV10", "program": "dft", "energy_above_hull_meV_per_atom": 98, "magnetic_order": "none"}, "notes_on_the_results": {"notes": ["The plasma frequency is 2.91 eV along c, 2.38 along a and 2.12 along b, with a root mean square of 2.49. On their own k-mesh, these sums have 0.34 states per eV and atom at the Fermi level.", "The resistivity times λ is 30.8 × 10⁻¹⁶ Ω m² along c, 45.4 along a and 59.4 along b, with a harmonic mean of 42.0."]}, "run_times": {"this_property": ["r²SCAN+rVV10 single point with band energies (6 atoms, 192 k-points, bands at 72 k-points): 27 s on 4 vCPUs (AMD EPYC).", "r²SCAN+rVV10 single point with band energies, 4 runs (6 atoms, 192 k-points): from 13 s (bands at 180 k-points) to 19 s (bands at 420 k-points) on 16 vCPUs (AMD EPYC), summing to 64 s.", "BoltzTraP2, band interpolation and Boltzmann transport, 3 runs (6 atoms, 4 bands): from 3 s (72 irreducible k-points) to 4 s (420 irreducible k-points) on 4 vCPUs (AMD EPYC), summing to 11 s.", "Together these used 20 vCPU-minutes."]}}